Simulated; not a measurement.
{"property": "XPS core-level shifts at a defect", "host": "β-Si₃N₄", "formula": "Si3N4", "space_group": "P6_3/m", "defect": "C on a site of N next to a vacancy of N", "symbol": "C_N–v_N(0)", "charge": 0, "series": ["Core-level shifts of C in β-Si₃N₄", "Core-level shifts of the host's atoms around a guest on a site of N next to a vacancy of N in β-Si₃N₄"], "method": "Every value is calculated by DFT, and not measured, in the plane-wave PAW program VASP 6.6.1. The cell has 168 sites, on a lattice from r²SCAN in our DFT code, with one mean-value k-point, a cutoff of 410 eV and the PAW files C, N and Si_GW. The start is the lowest state of this charge in an earlier search of many sites, shapes and spins, in r²SCAN and HSE06. Its relaxation is in the meta-GGA r²SCAN, as a closed shell. That state's bonds, charges and core levels are used to choose at most three atoms, within 5.5 Å of the defect. On that structure, r²SCAN, the screened hybrid HSE06 and the GGA PBEsol give each one's binding energy as the difference of two total energies (ΔSCF), without and with a whole core hole. Its electron leaves the cell, the valence electrons relax, and the atoms and the other core electrons are held. The hole has no spin, and there is no spin–orbit coupling. Such an energy holds a constant of the PAW file, so only its shift is given, from a reference in the same supercell. Our own code aligns each cell with the perfect one by its far atoms' core levels, and takes out the potential of a charged defect's images, as Kumagai and Oba's point charges (Phys. Rev. B 89, 195205) in the crystal's calculated static permittivity. Bader charges are from critic2, with the smooth valence density summed in the whole density's basins, so they can differ from all-electron ones. The warm-ups start from neutral atoms' density, which in a charged cell draws a harmless warning from VASP's mixer (BRMIX).", "definitions": "A positive shift is to a higher binding energy. It's that between two peaks of one sample, with one Fermi level, in the limit of few defects. A defect that moves the Fermi level also moves all the peaks together, which isn't counted. A charged defect's own potential is counted, with no screening by free carriers or by a nearby defect of the other sign. The initial-state part is from the Kohn–Sham core level in the ground state, and the screening part is the rest, which is negative where the electrons screen the hole better than at the reference. The final state is the one that an SCF with a closed shell reached, and there are no satellites, widths or intensities. Few atoms lie beside a dilute defect, so a shift doesn't show that its peak could be seen. A small v is a vacancy.", "lab_check": "This method missed its lab check, whose mark was a mean miss of 25%. On 36 shifts of a host's atom with one or two known bonds changed, r²SCAN's mean miss was 0.63 eV, or 56% of the measured shifts' mean size (59% in HSE06 and 52% in PBEsol). Of the 34 that were measured at 0.3 eV or more, it gave 33 the right sign and 1 almost no shift, but it gave the smaller shift of Si–H in silicon the wrong sign. All are lines of O, C, Si, Ge or As, so no metal's line was checked, and none was measured at a lone defect in a bulk crystal. They are of the same bond at a surface, at an interface or in a film, where its strain, screening and charge differ. Our shift was too large in 13 of the 14 where our defect was charged (mostly O–H), and too small in 15 of the 22 where it was neutral. On 6 shifts between two forms of a guest, mostly in heavily doped or implanted samples, r²SCAN's mean miss was 2.55 eV (89%), with every sign right. Most of that miss is from two shifts in SiO₂ between forms of opposite charge, which it made about 2.5 times too large.", "known_error": "In our tests in r²SCAN, a cell about twice as large moved 35 shifts at 16 charged defects by a mean 0.02 eV (1.5% of their mean size) and at most 0.08, and 12 shifts at 6 neutral ones by a mean 0.04 eV (6%) and at most 0.15, at a deep defect in silicon. A cutoff of 600 eV with harder PAW files for the light elements moved 20 shifts by a mean 0.01 eV (0.7%). Like atoms' core levels in the perfect cells differ by up to 0.04 eV, and mostly by under 0.01, so a shift of under 0.1 eV means little. Searching 61 defects again, with three times the random moves, found a lower state at 7 of their 183 stable charges (4%).", "notes": ["In our tests on a few gas molecules, the frozen core of this PAW file for Si made Si 2p shifts about 10% larger than all-electron ΔSCF's in PySCF with bonds to F or Cl, and about 20% with bonds to O."], "lines": [{"line": "C 1s", "atom": "C1", "which": "the defect's own C", "neighbours_in_r²SCAN": "3 Si at 1.68 to 1.77 Å", "Bader_charge_in_r²SCAN_e": -2.7, "against": "the line of C_Si(0) in the same crystal", "shift_eV": {"r²SCAN": -7.6, "HSE06": -7.72, "PBEsol": -7.21}, "agreement_between_methods": "The three methods agree on the sign. They span 0.51 eV, or 7% of their mean size.", "parts_in_r²SCAN_eV": {"initial_state": -7.18, "screening": -0.42}, "alignment_and_images_included_in_r²SCAN_eV": 0.04, "reference_sites_in_r²SCAN": [{"neighbours": "4 N at 1.52 to 1.54 Å", "Bader_charge_e": 1.2}]}, {"line": "Si 2p", "atom": "Si4", "which": "the Si whose bonds the defect changes most, or one of several such, which is on or near a site of its own, 1.7 Å from the nearest part of the defect", "neighbours_in_r²SCAN": "1 C at 1.68 Å and 2 N at 1.70 Å", "Bader_charge_in_r²SCAN_e": 2.8, "against": "the line of Si in the perfect crystal", "agreement_between_methods": "The three methods agree on the sign. They span 0.12 eV, or 21% of their mean size.", "parts_in_r²SCAN_eV": {"initial_state": -0.25, "screening": -0.37}, "alignment_and_images_included_in_r²SCAN_eV": -0.04, "reference_sites_in_r²SCAN": [{"neighbours": "4 N at 1.73 to 1.74 Å", "Bader_charge_e": 3.08}]}, {"line": "N 1s", "atom": "N18", "which": "of the N at and around the defect, the one with the largest initial-state shift, which is on or near a site of its own, 2.9 Å from the nearest part of the defect", "neighbours_in_r²SCAN": "3 Si at 1.70 to 1.75 Å", "Bader_charge_in_r²SCAN_e": -2.32, "against": "the line of N on the same kind of site in the perfect crystal", "shift_eV": {"r²SCAN": 0.23, "HSE06": 0.26, "PBEsol": 0.21}, "shift_from_the_mean_line_of_all_its_sites_eV": {"r²SCAN": 0.33, "HSE06": 0.36, "PBEsol": 0.31}, "agreement_between_methods": "The three methods agree on the sign. They span 0.05 eV, or 21% of their mean size.", "parts_in_r²SCAN_eV": {"initial_state": 0.33, "screening": -0.1}, "alignment_and_images_included_in_r²SCAN_eV": -0.04, "reference_sites_in_r²SCAN": [{"is_this_atom's": true, "share": 0.75, "neighbours": "3 Si at 1.73 to 1.74 Å", "Bader_charge_e": -2.31, "shift_from_the_mean_eV": 0.1}, {"share": 0.25, "neighbours": "3 Si at 1.73 Å", "Bader_charge_e": -2.31, "shift_from_the_mean_eV": -0.3}]}], "structure_in_r²SCAN": {"shape": "One C lies on a 3-fold site of N, with 3 Si at 1.68 to 1.77 Å. A 3-fold site of N is empty, 2.75 Å from the C. The empty site of N is of kind 2 of 2, which has 3 Si at 1.73 Å in the perfect crystal. The site of N that holds C is of kind 1 of 2, which has 3 Si at 1.73 to 1.74 Å in the perfect crystal.", "largest_force_eV_per_Å": 0.02, "triplet_above_the_closed_shell_at_this_structure_and_k_point_eV": 3.34, "nearest_and_most_shifted_atoms": {"columns": "atom, x, y and z (Å from the defect's middle), Bader charge (e), and initial-state shift (eV; C 1s, N 1s and Si 2p) from its own site in the perfect crystal, or for one of the defect's own atoms from its reference", "rows": ["C1 0.699 -1.181 0.000 -2.70 -7.18", "Si2 -1.908 2.200 -0.003 +2.26 +0.28", "Si3 0.748 1.832 0.002 +2.32 +0.31", "Si4 -0.970 -0.993 -0.001 +2.80 -0.25", "Si5 1.535 -1.679 -1.482 +3.03 -0.65", "Si6 1.534 -1.679 1.482 +3.03 -0.65", "N7 -3.378 1.187 -0.002 -2.29 +0.27", "N8 1.676 1.411 -1.434 -2.30 +0.03", "N9 1.677 1.412 1.436 -2.30 +0.02", "N10 0.717 3.596 0.001 -2.30 -0.05", "N11 -2.068 3.170 1.448 -2.31 +0.07", "N12 -2.068 3.170 -1.454 -2.31 +0.08", "N13 -0.708 1.170 2.839 -2.31 +0.19", "N14 -0.708 1.171 -2.842 -2.31 +0.20", "N15 3.128 -0.994 -1.486 -2.31 -0.18", "N16 3.127 -0.994 1.489 -2.31 -0.18", "N17 -1.781 -1.064 1.487 -2.32 +0.33", "N18 -1.780 -1.063 -1.489 -2.32 +0.33"]}, "references": {"C_Si(0)": "One C lies on a 4-fold site of Si, with 4 N at 1.52 to 1.54 Å."}, "primitive_cell_Å": ["0.0000 0.0000 -2.9061", "3.8027 -6.5865 0.0000", "-7.6055 0.0000 0.0000"], "supercell_matrix": [[0, 2, 1], [0, 1, -1], [-4, -1, 0]], "nearest_image_Å": 13.2}, "run_times": ["r²SCAN relaxation in VASP, with core levels and a triplet's single point (167 atoms): 780 s on 16 vCPUs (AMD EPYC).", "r²SCAN relaxation of the perfect cell in VASP, with core levels and Bader charges (168 atoms): 447 s on 16 vCPUs (AMD EPYC).", "r²SCAN relaxation in VASP, with core levels, a triplet's single point and Bader charges (168 atoms): 821 s on 16 vCPUs (AMD EPYC).", "r²SCAN single point in VASP, and its Bader charges in critic2, 3 runs (167 to 168 atoms): 224 to 265 s each on 16 vCPUs (AMD EPYC).", "r²SCAN single points without a core hole and with each, in VASP, from a semilocal warm-up, 4 runs (167 to 168 atoms): 382 to 1,047 s each on 16 vCPUs (AMD EPYC).", "HSE06 single point without a core hole, in VASP, from a semilocal warm-up, 3 runs (167 to 168 atoms): 684 to 964 s each on 16 vCPUs (AMD EPYC, Intel Xeon).", "HSE06 single point with a core hole, in VASP, from a semilocal warm-up, 7 runs (167 to 168 atoms): 512 to 1,046 s each on 16 vCPUs (AMD EPYC, Intel Xeon).", "PBEsol single points without a core hole and with each, in VASP, from a semilocal warm-up, 4 runs (167 to 168 atoms): 148 to 346 s each on 16 vCPUs (AMD EPYC, Intel Xeon).", "PBEsol single point without a core hole, in VASP, from a semilocal warm-up (168 atoms): 168 s on 16 vCPUs (AMD EPYC)."]}